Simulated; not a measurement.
{"formula": "Sr2Cu6P5", "space_group": "I4/mmm", "property": "surface energy and work function", "of": {"face": "(1 0 7)", "termination": "Cu, with CuP at 0.33 Å beneath it as cut"}, "method": {"name": "r²SCAN on a slab", "program": "dft", "known_error": "In our r²SCAN tests, work functions were 0.2 eV too low on average and up to 0.7 (37 faces of 16 crystals), and five elements' mean surface energies within 21% of measurement; compounds' are untested."}, "notes": ["The surface stress is rough: in our test on one face of a metal, it went from 0.8 to 1.9 N/m with the mesh and the thickness.", "The cut breaks 10.4 Sr–P (3.10 to 3.14 Å), 9.1 Cu–Cu (2.54 to 2.89 Å), 7.8 Cu–P (2.41 Å) and 2.6 P–P (2.33 Å) bonds per nm², for the two new faces together.", "The slab is bare and stoichiometric. A learned potential (PET-OMat) chose its cut and starting positions, from which r²SCAN relaxed it. A reconstruction may have been missed, and no other thickness was tried."], "structure": {"cell": {"a": 4.092, "c": 24.53}, "sites": [["Sr", "4e", 0, 0, 0.1487], ["Cu", "4d", 0, 0.5, 0.25], ["Cu", "8g", 0, 0.5, 0.0519], ["P", "2a", 0, 0, 0], ["P", "4e", 0, 0, 0.3015], ["P", "4e", 0, 0, 0.3964]], "relaxed_in": "r²SCAN", "starting_structure": "a measured one from the Crystallography Open Database", "slab": {"atoms": 52, "thickness_A": 10.6, "surface_cell": {"a": 4.09, "b": 18.97, "gamma": 96.2}}}, "values": {"surface_energy_J_per_m2": 0.59, "work_function_eV": 3.78, "tensile_surface_stress_averaged_over_directions_N_per_m": 1.1, "outer_atoms_move_out_from_slab_middle_A": {"Cu": -0.67}}, "ground_state": {"method": "r²SCAN", "program": "dft", "energy_above_hull_meV_per_atom": 13, "magnetic_order": "none"}, "run_times": {"this_property": ["The learned potential PET-OMat, first guess at the structure, which DFT may not use (13 atoms): 13 s on 4 vCPUs (AMD EPYC).", "The learned potential PET-OMat, screening and relaxations of candidate slabs, 4 runs: from 37 s (at most 112 atoms, 1 face) to 7.7 min (at most 112 atoms, 13 faces) on 16 vCPUs, summing to 14 min.", "r²SCAN relaxation in a fixed cell (52 atoms, 18 k-points, cell with vacuum, 6 steps): 94 s on 16 vCPUs (AMD EPYC).", "r²SCAN single point (52 atoms, 42 k-points, cell with vacuum): 2.0 min on 16 vCPUs (Intel Xeon).", "r²SCAN single point (13 atoms, 1,050 k-points): 5 s on one H100 GPU.", "r²SCAN relaxation in a fixed cell, 2 runs (cell with vacuum, 5 steps): 44 s (26 atoms, 49 k-points) and 47 s (39 atoms, 27 k-points) on 16 vCPUs (AMD EPYC).", "r²SCAN single point, 4 runs: from 46 s (26 atoms, 100 k-points, cell with vacuum) to 95 s (39 atoms, 70 k-points, cell with vacuum) on 16 vCPUs (AMD EPYC), summing to 4.3 min.", "Together these used 6.1 vCPU-hours and 5 s of an H100.", "These runs were for 3 cuts of its faces together."]}}